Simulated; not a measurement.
{"fragment": "Al(CH3)3I", "formula": "AlC3H9I", "face": "Al₃Ta(110)", "about": "Part of a network of reactions for the thermal atomic layer deposition of Al3Ta on itself. The slab was cut from the crystal at rev-vdW-DF2's lattice (a = 3.846, c = 8.550 Å), and is 8.1 Å thick, with its lowest 57% of atoms held and Al outermost. In rev-vdW-DF2 it had the lowest surface energy of 23 endings of 9 low-index faces that aren't polar, each in its smallest cell, at chemical potentials midway between those of the film's equilibria with its two neighbouring solids. In rev-vdW-DF2's tests of this slab with Cl, CO and an adatom, a finer k-mesh than the energies' moved an energy of adsorption by up to 0.01 eV (0.7%), a wider cell (where the site was the same) by 0.01 eV (0.6%), and more held layers by 0.04 eV (2.3%), where the percentages are of those energies' mean size.", "method": "Plane-wave PAW DFT. rev-vdW-DF2 made the structures and vibrations, from starts that learned potentials proposed, and r²SCAN+rVV10, optB88-vdW and RPBE are single points on those structures. optB88-vdW is close kin to rev-vdW-DF2, so their agreement shows little, and RPBE has no dispersion, so it binds large fragments too weakly. A star marks what is adsorbed. Each fragment is alone in its cell on a clean face, where a film that grows is crowded and rough. Energies are electronic, with no zero-point energy unless they say so. The slab is Al66Ta18, with its lowest 48 atoms held, in a cell of 1.40 nm² by 27.5 Å, with a dipole correction. Its k-mesh is 2×2 shifted for structures and 3×3 for energies, which are extrapolated from a Gaussian smearing of 0.2 eV. Each energy had a search for lower electronic states. rev-vdW-DF2's also tested for a magnet, and the other methods have spin only where it found one. Free molecules and solids were relaxed in rev-vdW-DF2 too, in cells and meshes of their own, and each method has one cutoff for them and the slab. Atoms count as bonded within 1.22 times the sum of their covalent radii plus 0.1 Å, and hollows of different stacking aren't told apart. Wavenumbers are with the slab held still, so by the reduced mass the stretch of a bond to one of its atoms is too low, by up to about half where that atom is much the lighter.", "search": "The learned potential PET-MAD relaxed 112 starts, which were made by docking it at random sites. It then tried 96 changes to the lowest. Another learned potential relaxed 144 more starts. DFT relaxed 5 of the proposed structures.", "known_errors": ["Against 9 binding energies of H, O and small molecules on Ru, Rh and Ir, derived from measurements, the mean absolute error was 0.33 eV (29% of the mean size) in rev-vdW-DF2, 0.49 (43%) in r²SCAN+rVV10, 0.33 (29%) in optB88-vdW and 0.29 (25%) in RPBE. In rev-vdW-DF2, all of them were too strong. RPBE's error is mostly that of NH₃ and two alkanes, which it binds too weakly or not at all. In rev-vdW-DF2, 7 differences between them of over 0.2 eV (0.61 on average) were 25% off, and 100% had the right sign. So rev-vdW-DF2 missed our pass mark (0.2 eV and 25%, with differences under 50% off and 85% right in sign). Trends between faces are barely tested. No measured case had a halogen, a precursor or a large ligand, or was on Mo or a compound.", "In all 26 whole reactions that were checked against tabulated enthalpies (of metal halides, carbonyls and RuO₄), all four methods put the way from the gaseous precursor to the film too far uphill, by a mean 1.6 to 1.9 eV a molecule (47% to 57% of the mean size). Their spread doesn't show this error, and how it's shared among the steps is unknown.", "A random 75 early fragments were searched again, about three times as hard and from another seed. In rev-vdW-DF2 that found a state over 0.1 eV lower (3% of a mean formation energy) in 6 of them, by at most 0.8 eV. The larger ones among them had had about 50 to 65 starts on PET-MAD, where later ones have 112."], "first_starts_that_became_something_else_on_PET-MAD": {"Al(CH3)3* + I*": 28, "Al(CH3)2I* + CH3*": 18, "Al(CH3)2* + CH3* + I*": 3, "Al(CH3)I* + 2 CH3*": 1}, "formation_energy_eV": {"reaction": "Al(solid) + 3 CH4(g) + HI(g) → Al(CH3)3I* + 2 H2(g)", "rev-vdW-DF2": -0.43, "r²SCAN+rVV10": -0.36, "optB88-vdW": -0.77, "RPBE": 0.65, "range": "1.42 eV, 257% of their mean size (0.41 eV without RPBE)", "signs": "differ, but only by RPBE's"}, "in_rev-vdW-DF2": {"bonded": "I to 1 Al", "bonds_to_the_slab_Å": {"I14–Al(s)": [2.74]}, "own_bonds_Å": {"Al1–C2": 2.03, "Al1–C6": 1.98, "Al1–C10": 1.97, "Al1–I14": 2.87}, "bader_charge_e": -0.8, "bader_charges_e": {"Al1": 2.25, "C2": -0.69, "C6": -0.7, "C10": -0.71, "I14": -0.73}, "work_function_eV": {"clean": 4.01, "with_it": 4.58}, "largest_move_of_a_slab_atom_Å": 0.16, "poses_and_their_eV_above_it_on_the_structures_mesh": [["I to 1 Al", 0.0], ["I to 2 Al", 0.02], ["I to 2 Al", 0.06]], "structure_Å": "Al1 0.00 0.00 3.90; C2 1.01 1.29 2.70; H3 1.16 0.63 1.82; H4 0.35 2.15 2.47; H5 1.98 1.65 3.07; C6 -1.90 -0.18 3.38; H7 -2.02 -0.33 2.30; H8 -2.47 0.73 3.65; H9 -2.39 -1.03 3.89; C10 0.58 -0.11 5.77; H11 0.26 0.79 6.33; H12 1.67 -0.18 5.87; H13 0.14 -0.98 6.29; I14 1.12 -2.45 2.90; Al(s) 1.01 -2.34 0.16"}, "run_times": ["a search for a fragment's poses with the learned potential PET-MAD (98 atoms): 674 s on 16 vCPUs (AMD EPYC).", "relaxations with a learned potential, and not DFT (98 atoms): 21 s on one shared H100.", "rev-vdW-DF2 relaxation of a slab, 6 runs (84 to 98 atoms): 35 to 1,019 s each on 16 vCPUs (AMD EPYC, Intel Xeon).", "rev-vdW-DF2 single point on a slab, with a search for lower electronic states, 4 runs (84 to 98 atoms): 17 to 263 s each on 16 vCPUs (AMD EPYC).", "r²SCAN+rVV10 single point on a slab, with a search for lower electronic states, 2 runs (84 to 98 atoms): 101 to 144 s each on 16 vCPUs (AMD EPYC).", "optB88-vdW single point on a slab, with a search for lower electronic states, 2 runs (84 to 98 atoms): 38 to 55 s each on 16 vCPUs (AMD EPYC).", "RPBE single point on a slab, with a search for lower electronic states, 2 runs (84 to 98 atoms): 43 to 48 s each on 16 vCPUs (AMD EPYC).", "rev-vdW-DF2 force constants of an adsorbate by finite differences in the DFT code, 3 runs (98 atoms): 639 to 1,612 s each on 16 vCPUs (AMD EPYC, Intel Xeon)."]}